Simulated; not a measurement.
{"formula": "Sc6PdAu5", "space_group": "Cmmm", "property": "Mössbauer parameters", "of": {"nucleus": "197Au"}, "method": {"name": "r²SCAN", "program": "dft", "known_error": "Those of linear gold(I) were 11 to 38% too small, and those of square-planar gold(III) up to 1.9 mm/s off, most of all where the measured one is near zero."}, "notes": ["Spin–orbit coupling is left out, which can move the gradients at and beside Au. In our tests it moved some heavy elements' by next to nothing, and Bi's in Bi₂Se₃ by over half.", "The line was fitted to shifts from −1.47 to +2.45 mm/s, so one outside that range may be further off."], "caution": "Some of these results are doubtful; see the notes after them.", "structure": {"cell": {"a": 4.749, "b": 14.312, "c": 6.763}, "sites": [["Sc", "4k", 0, 0, 0.2507], ["Sc", "8n", 0, 0.3342, 0.2462], ["Pd", "2b", 0.5, 0, 0], ["Au", "2c", 0.5, 0, 0.5], ["Au", "4i", 0, 0.1575, 0], ["Au", "4j", 0, 0.1713, 0.5]], "relaxed_in": "r²SCAN", "starting_structure": "a calculated one from the Alexandria database"}, "values": {"sites": {"Au1": {"isomer_shift_mm_per_s": null, "quadrupole_splitting_mm_per_s": -0.47, "Vzz_1e21_V_per_m2": -4.42, "asymmetry": 0.16, "Vzz_axis": "along c"}, "Au2": {"isomer_shift_mm_per_s": null, "quadrupole_splitting_mm_per_s": -0.34}, "Au3": {"isomer_shift_mm_per_s": null, "quadrupole_splitting_mm_per_s": 0.12}}}, "ground_state": {"method": "r²SCAN", "program": "dft", "energy_above_hull_meV_per_atom": 5, "magnetic_order": "none"}, "notes_on_the_results": {"notes": ["The parameters are for atoms at rest. Velocities are for the γ ray of 77.3 keV. The splitting has the sign of eQVzz, for the ground level's tabulated quadrupole moment Q of +547 mb (Stone, IAEA, INDC(NDS)-0833, 2021). A site's number counts its element's sites in the structure's order.", "At Au1 the isomer shift comes out as +5.95 mm/s.", "At Au1, a coarser mesh of k-points changes the quadrupole splitting by 0.05 mm/s.", "At Au2 the isomer shift comes out as +6.06 mm/s.", "At Au2, a coarser mesh of k-points changes the quadrupole splitting by 0.10 mm/s.", "So its gradient, in 10²¹ V/m², isn't given as a value: Vzz = −3.11 along a and η = 0.47.", "At Au3 the isomer shift comes out as +5.68 mm/s.", "At Au3, a coarser mesh of k-points changes the quadrupole splitting by 0.09 mm/s.", "So its gradient, in 10²¹ V/m², isn't given as a value: Vzz = +1.08 along c and η = 0.46.", "By Löwdin's projections in the DFT code, Au1's d orbitals hold 9.60 electrons, and dxy + dx²−y² − (dxz + dyz)/2 − dz² is +0.01, with z along the axis of Vzz; Au2's d orbitals hold 9.58 electrons, and dxy + dx²−y² − (dxz + dyz)/2 − dz² is 0.00, with z along the axis of Vzz; Au3's d orbitals hold 9.60 electrons, and dxy + dx²−y² − (dxz + dyz)/2 − dz² is 0.00, with z along the axis of Vzz. These counts move charge from anions to cations, so they compare only between sites with like neighbours, and to about 0.03 electron. A positive imbalance makes Vzz more positive, but uneven p orbitals, which aren't counted, often outweigh it.", "The isomer shift is against a source in Pt, from the density at the nucleus by a straight line that is fitted to the measured shifts of 12 sites. It misses those by nearly a fifth of their range, so the shift isn't given as a value."]}, "run_times": {"this_property": ["r²SCAN single point with electric field gradients (12 atoms, 900 k-points): 2.3 min on 4 vCPUs (Intel Xeon).", "r²SCAN single point with electric field gradients on a coarser k-mesh as a check (12 atoms, 384 k-points): 52 s on 4 vCPUs (Intel Xeon).", "r²SCAN single point (12 atoms, 384 k-points): 55 s on 4 vCPUs (AMD EPYC).", "Together these used 16 vCPU-minutes."]}}